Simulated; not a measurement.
{"formula": "LaBSe3", "space_group": "P2_1/c", "property": "effective masses", "method": {"name": "r²SCAN without spin–orbit coupling or phonons, as the bare bands' conductivity masses, averaged over each edge's carriers at 300 K", "program": "The DFT code and BoltzTraP2 26.3.1", "known_error": "In our tests against HSE06 with spin–orbit coupling, r²SCAN's mean masses were 8% off for the electrons of 12 semiconductors and 13% off for the holes of nine, which were mostly too light."}, "notes": ["A carrier's mass is the harmonic mean over directions.", "The distance to the next band is the least at one k-point, among the states within 0.1 eV of the edge.", "Coordinates of k are in the reciprocal axes of the conventional cell.", "The remaining notes are on the crystal's structure and ground state.", "The gap in r²SCAN is typically 20 to 30% too narrow, by our tests."], "values": {"electron_mass_mₑ": 2.3, "electron_masses_by_direction_mₑ": {"at 3° from a": 1.6, "along b": 1.8, "at 3° from the normal to the ab plane": 8.0}, "electron_density_of_states_mass_mₑ": 4.6, "effective_density_of_conduction_states_at_300_K_per_cm3": 2.5e+20, "conduction_bottom_at": "zone-boundary point k = (0.5, 0.5, −0.5)", "distance_to_the_next_conduction_band_eV": 0.0, "hole_mass_mₑ": 0.66, "hole_masses_by_direction_mₑ": {"along a": 0.34, "along b": 1.1, "normal to the ab plane": 1.4}, "hole_density_of_states_mass_mₑ": 0.75, "effective_density_of_valence_states_at_300_K_per_cm3": 1.6e+19, "valence_top_at": "Γ", "distance_to_the_next_valence_band_eV": 0.22}, "structure": {"cell": {"a": 5.908, "b": 8.175, "c": 11.075, "beta": 115.64}, "sites": [["La", "4e", 0.1705, 0.1111, 0.2334], ["B", "4e", 0.1172, 0.5602, 0.0546], ["Se", "4e", 0.0205, 0.2037, 0.9432], ["Se", "4e", 0.3095, 0.023, 0.7495], ["Se", "4e", 0.3785, 0.6279, 0.9856]], "relaxed_in": "r²SCAN", "starting_structure": "a calculated one from the Alexandria database"}, "ground_state": {"method": "r²SCAN", "program": "dft", "energy_above_hull_meV_per_atom": 99, "magnetic_order": "none"}, "notes_on_the_results": {"notes": ["Two bands meet at the conduction bottom, to within 5 meV."]}, "run_times": {"this_property": ["r²SCAN single point with band energies, 6 runs (20 atoms, 24 k-points): from 14 s (bands at 38 k-points) to 55 s (bands at 320 k-points) on 16 vCPUs (AMD EPYC), summing to 4.0 min.", "BoltzTraP2, band interpolation and Boltzmann transport (20 atoms, 4 bands, 675 irreducible k-points): 14 s on 4 vCPUs (AMD EPYC).", "Together these used 66 vCPU-minutes."]}}